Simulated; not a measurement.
{"step": "MoO(NH3)* → Mo(NH2)(OH)*", "face": "β-Mo₂N(001)", "about": "Part of a network of reactions for the thermal atomic layer deposition of Mo2N on itself. The slab was cut from the crystal at rev-vdW-DF2's lattice (a = 4.244, c = 7.987 Å), and is 10.3 Å thick, with its lowest 67% of atoms held and Mo and N outermost. In rev-vdW-DF2 it had the lowest surface energy of 12 endings with the film's own formula, of 8 low-index faces that aren't polar, each in its smallest cell. In rev-vdW-DF2's tests of this slab with Cl, CO and an adatom, a finer k-mesh than the energies' moved an energy of adsorption by up to 0.03 eV (1.3%), a wider cell (where the site was the same) by 0.01 eV (0.4%), and more held layers by 0.01 eV (0.6%), where the percentages are of those energies' mean size. In rev-vdW-DF2 3.5% of the bulk crystal's phonon modes are imaginary, down to 125i cm⁻¹, so it may distort, though this slab didn't. By that functional's static energies this ending would take up more N wherever the film is stable, so a lone fragment here binds to a face that would probably be partly covered. Vibrations are taken on a rigid slab, so by the reduced mass the stretch of a bond to one of its N, other than H's, can be a quarter or more too low. The film is taken to be this form of the crystal, though it may grow in another, or be amorphous.", "method": "Plane-wave PAW DFT in our DFT code. rev-vdW-DF2 made the structures and vibrations, from starts that learned potentials proposed, and r²SCAN+rVV10, optB88-vdW and RPBE are single points on those structures. optB88-vdW is close kin to rev-vdW-DF2, so their agreement shows little, and RPBE has no dispersion, so it binds large fragments too weakly. A star marks what is adsorbed. Each fragment is alone in its cell on a clean face, where a film that grows is crowded and rough. Energies are electronic, with no zero-point energy unless they say so. The slab is Mo72N36, with its lowest 72 atoms held, in a cell of 1.08 nm² by 27.5 Å, with a dipole correction. Its k-mesh is 2×2 shifted for structures and 3×3 shifted for energies, which are extrapolated from a Gaussian smearing of 0.2 eV. Each energy had a search for lower electronic states. rev-vdW-DF2's also tested for a magnet, and the other methods have spin only where it found one. Wavenumbers are with the slab held still, so by the reduced mass the stretch of a bond to one of its atoms is too low, by up to about half where that atom is much the lighter. Reactants and products are each at their lowest found, and apart, from runs that aren't among those timed here. Atoms count as bonded within 1.22 times the sum of their covalent radii plus 0.1 Å, and hollows of different stacking aren't told apart.", "search": "The learned potential PET-MAD began 18 scans and 40 guesses with the bonds half made, and refined the lowest, which it also tried at 24 other places. Another learned potential climbed from 32 copies of the lowest tops. DFT tried 4 of the lowest paths, and a lower one may exist. Moves between sites and conformers are taken to be faster than the step. One calculator jumped between all these structures, which is the likely cause of any warning on its trajectory's energy.", "known_errors": ["Against 15 barriers of small molecules on Ru, Rh, Ir and NiAl, derived from measurements (three are those of functionals that match molecular beams, one of them RPBE), the mean absolute error was 0.41 eV (46% of the mean size) in rev-vdW-DF2, 0.50 (55%) in r²SCAN+rVV10, 0.35 (39%) in optB88-vdW and 0.16 (18%) in RPBE. On average rev-vdW-DF2 put the 7 from the gas 0.56 eV (77%) too low, the 5 splittings on the surface 0.29 eV (31%) too low and the 3 recombinations 0.28 eV (22%) too high. In rev-vdW-DF2, 29 differences between them of over 0.2 eV (0.87 on average) were 58% off, and 86% had the right sign. So rev-vdW-DF2 missed our pass mark (0.2 eV and 25%, with differences under 50% off and 85% right in sign). RPBE met it. Trends between faces are barely tested. No measured case had a halogen, a precursor or a large ligand, or was on Mo or a silicide.", "In all 26 whole reactions that were checked against tabulated enthalpies (of metal halides, carbonyls and RuO₄), all four methods put the way from the gaseous precursor to the film too far uphill, by a mean 1.6 to 1.9 eV a molecule (47% to 57% of the mean size). Their spread doesn't show this error, and how it's shared among the steps is unknown.", "A random 162 steps were searched again on PET-MAD alone, about three times as hard and from another seed. In rev-vdW-DF2 its top was over 0.1 eV lower (about 14% of a typical barrier) in 24, and that much higher in 11. Only 10 of the lower ones were converged saddles that lead to the products, and those were at most 0.5 eV lower.", "As a test of the program alone, VASP made r²SCAN+rVV10 single points on the same structures for 1099 steps of smaller fragments without spin. Its barriers differed from our DFT code's by a mean 0.004 eV (0.6% of their mean size), and by at most 0.03."], "outcome": "The top is a saddle that was converged on DFT's forces, with a negative curvature along its mode. DFT relaxations from its two sides gave the structures before and after it. Those could stop at 0.05 eV/Å, so either may be a shelf and no true minimum.", "top_above_the_reactants_eV": {"rev-vdW-DF2": 1.22, "r²SCAN+rVV10": 1.17, "optB88-vdW": 1.27, "RPBE": 1.2, "range": "0.10 eV, 8% of their mean size (0.10 eV without RPBE)"}, "reaction_energy_eV": {"rev-vdW-DF2": -0.47, "r²SCAN+rVV10": -0.53, "optB88-vdW": -0.47, "RPBE": -0.29, "range": "0.24 eV, 55% of their mean size (0.06 eV without RPBE)", "signs": "agree"}, "rates": {"about": "By transition-state theory, at kT/h over the highest in free energy of the top and the two sides, with no tunnelling, diffusion or count of equivalent paths. Where two fragments meet, a constant is per site, and is to be multiplied by both coverages. The adsorbate's atoms vibrate harmonically on a rigid slab, with imaginary modes and those under 50 cm⁻¹ raised to that, which understates the entropy of what is loosely bound.", "°C": [200, 300, 400], "forward": {"rev-vdW-DF2_zero_point_change_to_the_top_eV": -0.16, "rev-vdW-DF2_prefactor_over_the_top_at_300_°C_per_s": "2.7e+12", "log10_rate_constant_per_s": {"rev-vdW-DF2": [1.1, 3.1, 4.5], "r²SCAN+rVV10": [1.6, 3.5, 4.9], "optB88-vdW": [0.6, 2.7, 4.1], "RPBE": [1.3, 3.3, 4.7], "range": [1.0, 0.8, 0.8], "range_without_RPBE": [1.0, 0.8, 0.8]}}, "backward": {"rev-vdW-DF2_zero_point_change_to_the_top_eV": -0.13, "rev-vdW-DF2_prefactor_over_the_top_at_300_°C_per_s": "2.4e+13", "log10_rate_constant_per_s": {"rev-vdW-DF2": [-3.2, -0.3, 1.8], "r²SCAN+rVV10": [-3.3, -0.4, 1.7], "optB88-vdW": [-3.8, -0.8, 1.4], "RPBE": [-1.1, 1.5, 3.3], "range": [2.7, 2.3, 1.9], "range_without_RPBE": [0.6, 0.5, 0.4]}}}, "in_rev-vdW-DF2": {"apart": {"MoO(NH3)*": "Mo to 4 Mo; O to 1 Mo", "Mo(NH2)(OH)*": "Mo to 4 Mo; N to 1 Mo; O to 1 Mo"}, "along_the_path": {"before": {"eV_against_the_top_on_the_structures_mesh": -1.23, "parting_N2–H3_Å": 1.03, "forming_H3–O6_Å": 3.96, "bonded": "Mo to 4 Mo; O to 1 Mo"}, "top": {"eV_against_the_top_on_the_structures_mesh": 0.0, "parting_N2–H3_Å": 1.45, "forming_H3–O6_Å": 1.15, "bonded": "Mo to 4 Mo; O to 1 Mo"}, "after": {"eV_against_the_top_on_the_structures_mesh": -0.9, "parting_N2–H3_Å": 3.71, "forming_H3–O6_Å": 0.98, "bonded": "Mo to 4 Mo; O to 1 Mo"}}, "at_the_top": {"bonds_to_the_slab_Å": {"Mo1–Mo(s)": [2.31, 2.67, 2.75, 3.11], "O6–Mo(s)": [2.05]}, "own_bonds_Å": {"Mo1–N2": 2.12, "Mo1–H3": 2.13, "N2–H4": 1.02, "N2–H5": 1.02, "Mo1–O6": 2.02, "H3–O6": 1.15}, "bader_charge_e": -0.28, "bader_charges_e": {"Mo1": 0.77, "N2": -1.2, "H3": 0.55, "H4": 0.35, "H5": 0.35, "O6": -1.11}, "work_function_eV": {"clean": 4.15, "with_it": 3.99}, "d_band_centre_of_the_bonded_atoms_when_clean_eV": -0.3, "largest_move_of_a_slab_atom_Å": 0.18, "wavenumbers_cm-1": "1096i 76 106 134 172 221 273 385 488 531 554 607 678 1216 1479 1666 3389 3491", "structure_Å": "Mo1 0.00 0.00 1.37; N2 0.21 0.89 3.28; H3 -1.07 1.25 2.72; H4 0.92 1.61 3.44; H5 0.13 0.31 4.12; O6 -1.73 0.91 1.86; Mo(s) -1.96 -1.77 -0.28; Mo(s) 0.98 1.25 -0.30; Mo(s) -1.98 1.12 -0.17; Mo(s) 0.95 -1.91 -0.23"}}, "doubts": ["Some of these results are doubtful; see the notes after them."], "notes_on_the_results": {"doubts": ["Mo(NH2)(OH)* had the program's warning on its electronic state: density in vacuum."]}, "run_times": ["a search for a fragment's poses with the learned potential PET-MAD (114 atoms): 671 s on 16 vCPUs (AMD EPYC).", "a search for a step's saddles with the learned potential PET-MAD (114 atoms): 3,859 s on 16 vCPUs (Intel Xeon).", "rev-vdW-DF2 search for a saddle and its ends in our DFT code, with the learned potential PET-MAD choosing the steps, 2 runs (114 atoms): 2,134 to 3,357 s each on 16 vCPUs (AMD EPYC, Intel Xeon).", "rev-vdW-DF2 relaxation of a slab in our DFT code (108 atoms): 56 s on 16 vCPUs (AMD EPYC).", "rev-vdW-DF2 single point on a slab in our DFT code, with a search for lower electronic states, 3 runs (108 to 114 atoms): 31 to 1,487 s each on 16 vCPUs (AMD EPYC, Intel Xeon).", "r²SCAN+rVV10 single point on a slab in our DFT code, with a search for lower electronic states, 2 runs (108 to 114 atoms): 227 to 294 s each on 16 vCPUs (AMD EPYC).", "optB88-vdW single point on a slab in our DFT code, with a search for lower electronic states, 2 runs (108 to 114 atoms): 70 to 95 s each on 16 vCPUs (AMD EPYC, Intel Xeon).", "RPBE single point on a slab in our DFT code, with a search for lower electronic states, 2 runs (108 to 114 atoms): 77 to 122 s each on 16 vCPUs (Intel Xeon).", "searches for saddles and their ends with a learned potential, and not DFT (114 atoms): 25 s on one shared H100.", "rev-vdW-DF2 force constants of an adsorbate by finite differences in our DFT code (114 atoms): 762 s on 16 vCPUs (AMD EPYC)."]}